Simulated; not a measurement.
{"formula": "ScGa3N4", "space_group": "Cm", "property": "point defect", "of": {"defect": "V on Sc's site"}, "method": {"name": "r²SCAN supercell at one k-point, searched from several starting structures in PBEsol, relaxed in VASP, given its energies by single points in our DFT code, corrected for its size, and set against HSE06's band edges, with VASP's changes of energy in a larger supercell of 144 atoms", "program": "VASP 6.6.1 for the supercells' structures, with our DFT code for their energies, our DFT code for the band edges and the permittivity, and pydefect 0.10.1 for the correction", "known_error": "Twenty-nine levels of Ti to Cu, nearly all in tetrahedral semiconductors, were 0.2 eV from measured ones on average, but both in gaps of over 3.5 eV were 0.8 too high; formation energies were 0.5 eV off for Schottky and Frenkel pairs, nearly all in halides, and a like calculation of neutral oxygen vacancies was 0.8 eV off; those tests had no larger supercell. All those tests but the oxygen vacancies' had VASP's energies for the supercells, and not our DFT code's. The cells weren't relaxed again in our DFT code, which would usually change the energies only slightly. A capture's relaxation and emission peak are more sensitive to that."}, "notes": ["Charges from +2 to 0 were calculated, in a supercell of 72 atoms whose images lie 9.8 Å apart. There, at one mean-value k-point, away from Γ, VASP relaxed 14 defect structures with PBEsol, and then, with r²SCAN, the best at each charge that the defect held. A relaxation stops, often at its first step in the second functional, once it is predicted to gain under 4 meV more in the first or 8 meV in the second, and that gain is counted. One that runs out of steps may have up to 50 meV left. The size correction (after Kumagai and Oba) uses a static permittivity of 10.5 to 11.8 by axis.", "The remaining notes are on the crystal's structure and ground state.", "The gap in r²SCAN is typically 20 to 30% too narrow, by our tests."], "caution": "Some of these results are doubtful; see the notes after them.", "structure": {"cell": {"a": 11.922, "b": 3.263, "c": 5.664, "beta": 118.33}, "sites": [["Sc", "2a", 0, 0, 0], ["Ga", "2a", 0.2433, 0, 0.9038], ["Ga", "2a", 0.4974, 0, 0.4916], ["Ga", "2a", 0.7493, 0, 0.4161], ["N", "2a", 0.057, 0, 0.7067], ["N", "2a", 0.3067, 0, 0.3015], ["N", "2a", 0.5645, 0, 0.242], ["N", "2a", 0.8014, 0, 0.8011]], "relaxed_in": "r²SCAN", "starting_structure": "an ordered model of a disordered alloy, made by putting other elements into a structure from the Materials Project or the Crystallography Open Database and relaxing it with the learned potential PET-OMat"}, "values": {"host_band_gap_eV": 3.39, "stable_charges": [2, 1, 0], "further_charges_may_be_stable": true, "transition_levels": [{"charges": "+2/+1", "above_valence_band_eV": 1.87, "below_conduction_band_eV": 1.52}, {"charges": "+1/0", "above_valence_band_eV": 2.68, "below_conduction_band_eV": 0.71}], "formation_energy_with_fermi_level_at_valence_band_top_eV": {"+2": -4.25, "+1": -2.38, "0": 0.3}, "formation_energy_with_fermi_level_in_mid_gap_eV": -0.86, "growth_for_these_energies": {"favours_the_defect": "most", "chemical_potentials_from_elements_at_0_K_eV": {"V": -1.4, "Sc": -3.05}, "in_equilibrium_with": ["the phases into which the crystal would decompose, in its place", "solid GaN from the Materials Project", "solid VN from the Materials Project"]}, "unpaired_electrons": {"+2": 0, "+1": 1, "0": 2}, "capture_of_a_carrier": {"charge_before": 1, "captures": "hole", "zero_phonon_line_eV": 1.87, "relaxation_energy_eV": 0.56, "mean_phonon_energy_meV": 82, "huang_rhys_factor": null, "classical_barrier_to_nonradiative_capture_eV": null, "emission_peak_if_radiative_eV": 1.31, "emission_width_at_300_K_eV": 0.53}}, "ground_state": {"method": "r²SCAN", "program": "our DFT code", "energy_above_hull_meV_per_atom": 135, "magnetic_order": "none"}, "notes_on_the_results": {"notes": ["Aligned by the mean electrostatic potential, HSE06's valence-band top lies 0.54 eV below r²SCAN's, and its conduction-band bottom 0.28 eV above r²SCAN's, whose gap is 2.57 eV with the supercell's settings. Unless it is said below, a deep level stays put while those edges move, so its depth changes by that edge's shift.", "The formation energies and levels are from single points in our DFT code with r²SCAN, at the same k-point, on the structures that VASP relaxed: the perfect cell's and the defect's at charges of +2, +1 and 0. The elements' energies are our DFT code's too, as the chemical potentials are. The structures, the spins, the orbitals that decide which states count, the changes in the larger supercell and the relaxation that follows a capture are VASP's. So are r²SCAN's own gap and band edges above.", "With r²SCAN, VASP also relaxed the states that are stable or nearly so in a larger supercell, of 144 atoms whose images lie 12.4 Å apart, and corrected them likewise. That changed their energies by 0.00 eV at +2, −0.02 eV at +1 and −0.01 eV at 0. The results include those changes, while the structures, the relaxation that follows a capture and any other state's energy are the first cell's. Counting from the valence-band top, the first cell alone gave (+2/+1) at 1.90 eV; (+1/0) at 2.66 eV.", "At a charge of +2, it has 4 N at 1.81 to 1.86 Å, where Sc had 4 N at 2.03 to 2.08 Å. At a charge of +1, with one unpaired electron and 86% of the atoms' spin on one V, it has 4 N at 1.86 to 1.94 Å, where Sc had 4 N at 2.03 to 2.08 Å. At a charge of 0, with two unpaired electrons and 90% of the atoms' spin on one V, it has 4 N at 1.95 to 2.02 Å, where Sc had 4 N at 2.03 to 2.08 Å.", "These energies put the crystal 135 meV per atom above its competing phases of other formulas, so it is taken as level with them, which narrows the chemical potentials' range or fixes them.", "At a charge of +1 the defect can capture a hole from the valence-band top, which frees 1.87 eV. The atoms then move, by 1.0 amu^½ Å in mass-weighted distance, and give 0.56 eV to phonons, so the emission peaks at 1.31 eV. Of that relaxation, 0.18 eV is the correction for the cell's size, mostly for the ions' polarisation beyond it. The motion and its forces are only those within the cell. By the forces that set off that motion, the phonons' mean energy is 82 meV. That makes the band 0.50 eV wide at half its height in the cold, and 0.53 eV at 300 K. The classical barrier to capture and the Huang–Rhys factor are too sensitive to the small forces that were left on the initial structure to be given. Any error in HSE06's gap passes into these energies. Stiff modes rule the phonons' mean energy, so a Huang–Rhys factor made from it would be a lower bound. This isn't the light of a transition within V's own d or f shells, which wasn't calculated. In our tests in GaN, this method's emission peaks were 0.15 to 0.9 eV too low.", "Where V has a partly filled d or f shell, its levels are less sure, since r²SCAN misplaces such a shell. No run was made at a negative charge, since the search stops where PBEsol shows no level of the defect's own for more electrons, so such a state isn't ruled out.", "N₂ is taken as no richer than at 1000 K and 1 bar, and all else is at 0 K. With the Fermi level less than 2.38 eV above the valence-band top its energy is below zero, so it would form until it had pushed the Fermi level back. No growth is in equilibrium with so unstable a crystal. Its own atoms' chemical potentials are on average 0.14 eV higher than those that are used, and one element's may be several times that, which would shift the formation energies, but not the levels.", "Only the nearest neighbours are listed, so longer bonds may be left out. HSE06 often makes so wide a gap too narrow, by a few tenths of an eV or, in the widest, by over 2 eV, so levels may lie further from one edge or both than is given, and one just inside the true gap may be missed. The edges' error also passes into the formation energies of charged states, and of those with a shallow or localised carrier."]}, "run_times": {"this_property": ["Our DFT code, r²SCAN single point, 5 runs: from 5 s (8 atoms, 96 k-points) to 48 s (72 atoms, 1 k-point, spin-polarised, charged cell) on 4 vCPUs (Intel Xeon), summing to 2.3 min.", "Our DFT code, HSE06 single point with band energies (8 atoms, 108 k-points, bands at 4 k-points): 42 s on 16 vCPUs (AMD EPYC).", "Our DFT code, r²SCAN single point with band energies (8 atoms, 225 k-points, bands at 4 k-points): 8 s on 4 vCPUs (AMD EPYC 9R45).", "Our DFT code, r²SCAN DFPT Γ-point phonons, permittivity and Born charges with their ground state (8 atoms, 160 k-points, further k-points of its own for the field's response): 17 s on 16 vCPUs (AMD EPYC).", "pydefect, finite-size charge corrections, 11 runs: 2 to 3 s each on 4 vCPUs (AMD EPYC), summing to 29 s.", "Its runs, timed or not, include those on the perfect crystal, and any on an element, but not those behind its hull of competing phases."]}}